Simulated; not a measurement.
{"material": "amorphous SiO₂/largely crystalline HfO₂ with an oxide layer of 75% Tl and 25% La", "family": "dipole layers between amorphous silica and largely crystalline hafnia", "design": {"dopant": "Tl", "codopant": "La", "share": 25}, "added_cations_1e14_per_cm2": {"La": 1.81, "Tl": 5.44}, "method": "Learned potentials made this structure. NEP89 quenched the two films, and PET-MAD relaxed them, and then, with every mass set to 25 u, melted the middle of the stack at 5000 K, held it at 3200 K for 4.5 ps, cooled it to 1400 K in 9 ps and then to 100 K, and relaxed it. r²SCAN at 500 eV (PAW, Γ point, dipole correction) then relaxed it for up to 12 steps, towards 0.12 eV/Å. Atoms tagged 0 stayed where the potentials put them, and those tagged 2 moved as one body. The undoped stacks' and crystalline oxides' values were calculated beforehand in the DFT code, with the same PAW files. A threshold shift is the vacuum step of a blank, which is the same stack with a layer of HfO₂, less this stack's.", "check_against_measurements": "This method missed its check: for six elements, differences between mean shifts were 0.32 V off, where 0.25 was allowed and predicting no change gives 0.44. That supports a large change's direction, and not its size. The other quantities are unchecked. No measured shift was compared for Tl.", "limits": "There is no silicon channel, gate metal or fixed charge, and the layer was put at the interface by hand. The potentials have no explicit long-range electrostatics. PET-MAD's energies favour large dipoles more than r²SCAN's do, so it probably exaggerates differences between layers. The slab's free faces can set its gap. The melt's height is fixed by an assumed volume for each oxide, which the added thickness mostly repeats.", "note": "This is one small glass. Its step scatters from glass to glass by 0.6 to 1.2 V, depending on the layer, so only the mean of many is a prediction. A state's shares are as the DFT code divides it among the atoms, and another division would give other shares.", "zero_of_the_shifts": "The blank only adds HfO₂ to HfO₂, which should shift nothing, yet its vacuum step lies 0.26 ± 0.05 V from that of the stack with no layer, for an unknown cause. So the zero of these shifts is unsure by about that much, and those from the blank were mostly more negative than the measured ones.", "threshold_shift_of_all_cells_V": {"mean": -1.09, "standard_error": 0.087, "cells": 125, "mean_from_the_stack_with_no_layer": -0.82}, "r2SCAN": {"vacuum_step_hafnia_less_silica_eV": -0.216, "slab_gap_eV": 3.727, "highest_filled_state_shares": {"Si": 0.01, "O": 0.73, "Hf": 0.03, "Tl": 0.23, "La": 0.0}, "lowest_empty_state_shares": {"Si": 0.01, "O": 0.3, "Hf": 0.02, "Tl": 0.66, "La": 0.01}, "threshold_shift_V": -1.324, "largest_force_left_eV_per_angstrom": 0.083, "dopants": {"La": {"effective_coordination_number": 5.72, "oxygen_bond_angstrom": 2.408, "share_of_its_oxygens_on_Si": 0.18, "share_of_its_oxygens_on_Hf": 0.82}, "Tl": {"effective_coordination_number": 3.8, "oxygen_bond_angstrom": 2.727, "share_of_its_oxygens_on_Si": 0.57, "share_of_its_oxygens_on_Hf": 0.52}}, "Si_O_Si_bridges": 44, "oxygens_on_one_Si": 8, "O_O_bonds": 0}, "structure_from_the_learned_potentials": {"cell_angstrom": [10.5, 10.5, 30.0], "elements": "Si O Si O O O O Si Si Si O Si Si O O O O O Si O O O Si Si O O Si O O Si Si O Si O O O O O Si O O Si O O O O O Si Si O O O O Si Si O O O O O O Si Si O O O O Si O Si O O O Hf Hf O Hf Hf O Hf Hf O O O O O O O O O Hf Hf Hf O O O O O O O Hf Hf Hf Hf O O O O Hf O O O Hf O O Hf O O O O O Hf O O O O O Hf O O O O Hf O Hf Hf Hf Hf O O O O O Hf O Tl Tl Tl O O O Tl O O Tl Tl La La", "tags": "11111001000011011001110101010110000100111000010100101100000111001011101122211121121121111122211112121112121211111212221211212212111211111211122111111111111111", "positions_angstrom": [[6.413, 6.285, 10.041], [0.68, 0.777, 12.599], [1.943, 4.661, 12.121], [3.235, 0.978, 13.261], [8.162, 1.182, 12.584], [4.228, 0.771, 6.358], [3.615, 0.023, 8.712], [0.056, 5.114, 9.938], [8.544, 1.323, 6.474], [1.654, 8.799, 6.978], [7.317, 7.693, 6.455], [6.32, 3.353, 6.51], [6.743, 7.748, 12.663], [7.3, 2.568, 10.395], [10.498, 6.438, 8.899], [6.95, 7.308, 11.119], [9.064, 4.566, 10.156], [3.289, 8.769, 6.809], [4.272, 9.977, 7.327], [4.825, 6.527, 9.804], [9.428, 4.474, 18.5], [5.141, 7.74, 13.029], [1.027, 1.058, 6.189], [6.135, 3.352, 9.555], [3.034, 5.487, 8.375], [9.842, 0.025, 10.21], [7.544, 6.204, 7.098], [7.456, 6.719, 13.636], [8.376, 9.32, 8.338], [4.774, 0.674, 13.734], [8.542, 3.363, 11.219], [3.107, 3.1, 7.484], [0.102, 6.146, 7.319], [7.594, 2.522, 5.925], [7.888, 10.376, 6.058], [9.921, 2.476, 11.056], [9.104, 5.886, 6.791], [1.35, 9.315, 8.52], [1.862, 1.785, 13.176], [7.289, 0.026, 10.303], [2.031, 5.029, 13.688], [2.081, 4.222, 8.019], [1.308, 1.248, 7.795], [0.946, 4.78, 7.012], [2.177, 1.953, 5.411], [1.968, 3.031, 12.111], [8.712, 1.345, 8.118], [7.138, 0.165, 11.937], [7.343, 9.203, 7.058], [6.665, 4.953, 6.517], [5.392, 1.806, 14.655], [1.139, 9.95, 5.931], [5.548, 0.426, 12.306], [3.875, 5.21, 9.77], [8.544, 0.18, 9.242], [5.803, 9.532, 7.45], [6.145, 2.661, 7.988], [0.892, 7.412, 6.67], [7.179, 6.339, 8.676], [0.644, 5.419, 11.446], [1.164, 4.005, 9.37], [0.209, 1.089, 11.057], [2.012, 0.276, 8.906], [4.918, 3.121, 5.673], [3.163, 5.264, 11.232], [10.025, 1.533, 5.829], [1.689, 0.915, 10.333], [4.111, 8.228, 14.281], [4.519, 3.69, 9.687], [3.613, 2.255, 6.184], [6.524, 4.738, 10.412], [7.408, 9.215, 12.72], [2.125, 9.739, 22.74], [9.131, 8.067, 23.87], [0.392, 5.631, 22.262], [0.39, 6.432, 20.37], [9.115, 2.738, 21.656], [8.93, 2.665, 17.701], [9.141, 4.641, 22.768], [7.336, 0.356, 19.479], [5.628, 7.915, 20.09], [7.382, 6.822, 23.998], [4.674, 9.761, 14.607], [7.375, 3.692, 21.232], [5.629, 1.675, 23.445], [1.228, 4.614, 16.774], [3.9, 9.019, 20.466], [5.6, 1.772, 19.636], [1.361, 2.329, 14.604], [5.615, 9.817, 18.834], [3.872, 0.34, 23.277], [7.373, 0.339, 23.289], [5.629, 8.076, 23.864], [7.356, 8.96, 20.471], [3.911, 3.71, 21.241], [0.404, 1.809, 17.717], [2.158, 1.913, 19.75], [3.884, 9.262, 24.58], [9.171, 9.896, 19.022], [9.132, 1.671, 23.46], [2.205, 2.881, 17.947], [0.612, 4.167, 15.029], [3.913, 0.398, 19.519], [3.892, 5.634, 22.26], [3.844, 3.823, 17.046], [2.131, 1.675, 23.442], [7.445, 6.304, 20.281], [2.12, 7.168, 22.064], [7.648, 5.639, 18.232], [3.878, 1.15, 21.454], [9.066, 1.931, 19.653], [7.62, 1.129, 17.536], [2.147, 2.782, 21.664], [5.642, 4.648, 22.757], [2.049, 4.512, 19.103], [0.371, 0.337, 23.288], [5.622, 7.168, 22.058], [3.881, 6.82, 24.001], [7.503, 5.788, 16.213], [0.377, 9.257, 24.589], [2.652, 8.285, 13.639], [0.335, 0.459, 19.545], [7.371, 9.26, 24.589], [3.927, 6.465, 20.234], [2.141, 4.645, 22.759], [0.382, 6.816, 24.007], [5.931, 6.926, 18.301], [7.397, 5.632, 22.26], [0.366, 3.705, 21.27], [7.386, 1.117, 21.435], [9.231, 3.448, 15.619], [5.63, 9.74, 22.728], [8.209, 5.061, 14.471], [0.384, 9.028, 20.591], [0.513, 5.706, 18.514], [9.15, 8.035, 20.135], [5.637, 2.694, 21.603], [2.128, 8.071, 23.869], [7.095, 3.735, 17.902], [9.254, 7.042, 18.355], [0.33, 1.164, 21.446], [9.134, 7.164, 22.062], [9.125, 9.735, 22.743], [2.126, 8.067, 20.154], [8.275, 3.987, 12.686], [1.957, 9.867, 16.428], [0.246, 7.821, 13.197], [9.145, 0.657, 14.59], [4.307, 7.264, 15.565], [2.055, 9.921, 18.988], [1.903, 7.243, 18.282], [3.264, 8.717, 11.252], [3.506, 1.239, 17.643], [10.013, 5.735, 14.441], [4.63, 4.971, 14.263], [6.852, 8.419, 16.312], [5.544, 2.181, 16.962], [3.833, 5.961, 17.792]]}, "structure_after_r2SCAN": {"cell_angstrom": [10.5, 10.5, 30.0], "elements": "Si O Si O O O O Si Si Si O Si Si O O O O O Si O O O Si Si O O Si O O Si Si O Si O O O O O Si O O Si O O O O O Si Si O O O O Si Si O O O O O O Si Si O O O O Si O Si O O O Hf Hf O Hf Hf O Hf Hf O O O O O O O O O Hf Hf Hf O O O O O O O Hf Hf Hf Hf O O O O Hf O O O Hf O O Hf O O O O O Hf O O O O O Hf O O O O Hf O Hf Hf Hf Hf O O O O O Hf O Tl Tl Tl O O O Tl O O Tl Tl La La", "tags": "11111001000011011001110101010110000100111000010100101100000111001011101122211121121121111122211112121112121211111212221211212212111211111211122111111111111111", "positions_angstrom": [[6.429, 6.325, 10.047], [0.721, 0.84, 12.601], [2.008, 4.714, 12.074], [3.29, 1.06, 13.226], [8.171, 1.374, 12.449], [4.228, 0.771, 6.358], [3.615, 0.023, 8.712], [0.056, 5.112, 9.944], [8.544, 1.323, 6.474], [1.654, 8.799, 6.978], [7.317, 7.693, 6.455], [6.32, 3.353, 6.51], [6.876, 7.883, 12.594], [7.319, 2.614, 10.362], [10.498, 6.438, 8.899], [7.0, 7.399, 11.054], [9.071, 4.564, 10.18], [3.289, 8.769, 6.809], [4.272, 9.977, 7.327], [4.851, 6.577, 9.756], [9.73, 4.74, 18.402], [5.288, 7.872, 12.976], [1.027, 1.058, 6.189], [6.15, 3.397, 9.553], [3.034, 5.487, 8.375], [9.828, 0.04, 10.235], [7.544, 6.204, 7.098], [7.662, 6.884, 13.536], [8.376, 9.32, 8.338], [4.829, 0.772, 13.697], [8.564, 3.33, 11.258], [3.107, 3.1, 7.484], [0.102, 6.146, 7.319], [7.594, 2.522, 5.925], [7.888, 10.376, 6.058], [9.981, 2.51, 11.027], [9.104, 5.886, 6.791], [1.35, 9.315, 8.52], [1.916, 1.86, 13.138], [7.26, 0.085, 10.248], [2.178, 5.091, 13.629], [2.081, 4.222, 8.019], [1.308, 1.248, 7.795], [0.946, 4.78, 7.012], [2.177, 1.953, 5.411], [2.015, 3.085, 12.051], [8.712, 1.345, 8.118], [7.161, 0.292, 11.875], [7.343, 9.203, 7.058], [6.665, 4.953, 6.517], [5.473, 1.918, 14.585], [1.139, 9.95, 5.931], [5.583, 0.518, 12.26], [3.912, 5.251, 9.738], [8.544, 0.18, 9.242], [5.803, 9.532, 7.45], [6.145, 2.661, 7.988], [0.892, 7.412, 6.67], [7.179, 6.339, 8.676], [0.69, 5.45, 11.424], [1.164, 4.005, 9.362], [0.227, 1.105, 11.056], [2.012, 0.276, 8.906], [4.918, 3.121, 5.673], [3.217, 5.323, 11.194], [10.025, 1.533, 5.829], [1.696, 0.914, 10.328], [4.253, 8.31, 14.229], [4.538, 3.726, 9.649], [3.613, 2.255, 6.184], [6.505, 4.782, 10.447], [7.524, 9.362, 12.635], [2.45, 10.018, 22.612], [9.456, 8.346, 23.742], [0.716, 5.91, 22.134], [0.711, 6.705, 20.232], [9.443, 3.024, 21.547], [9.21, 2.928, 17.635], [9.465, 4.92, 22.639], [7.643, 0.61, 19.376], [5.925, 8.204, 19.972], [7.706, 7.101, 23.87], [4.752, 9.866, 14.565], [7.699, 3.974, 21.102], [5.954, 1.954, 23.316], [1.456, 4.833, 16.653], [4.203, 9.306, 20.37], [5.903, 2.044, 19.496], [1.455, 2.442, 14.561], [5.916, 10.087, 18.726], [4.197, 0.619, 23.149], [7.698, 0.618, 23.16], [5.953, 8.355, 23.735], [7.669, 9.229, 20.353], [4.236, 3.998, 21.108], [0.696, 2.068, 17.594], [2.465, 2.185, 19.628], [4.208, 9.541, 24.452], [9.481, 10.159, 18.905], [9.456, 1.95, 23.332], [2.492, 3.131, 17.815], [0.764, 4.301, 14.973], [4.214, 0.671, 19.42], [4.216, 5.913, 22.132], [4.103, 4.061, 16.824], [2.455, 1.954, 23.314], [7.785, 6.583, 20.154], [2.445, 7.447, 21.935], [7.966, 5.894, 18.151], [4.196, 1.445, 21.333], [9.38, 2.185, 19.554], [7.918, 1.383, 17.43], [2.474, 3.064, 21.546], [5.966, 4.927, 22.629], [2.373, 4.783, 18.944], [0.695, 0.616, 23.159], [5.946, 7.446, 21.93], [4.206, 7.099, 23.873], [7.771, 6.04, 16.127], [0.702, 9.536, 24.46], [2.796, 8.301, 13.583], [0.645, 0.72, 19.441], [7.695, 9.539, 24.461], [4.238, 6.761, 20.106], [2.465, 4.924, 22.631], [0.706, 7.095, 23.879], [6.242, 7.198, 18.195], [7.721, 5.911, 22.132], [0.69, 3.99, 21.14], [7.688, 1.4, 21.31], [9.391, 3.622, 15.546], [5.955, 10.019, 22.6], [8.376, 5.236, 14.397], [0.696, 9.302, 20.471], [0.822, 5.98, 18.379], [9.464, 8.304, 20.0], [5.961, 2.975, 21.483], [2.452, 8.35, 23.741], [7.381, 3.998, 17.811], [9.568, 7.305, 18.208], [0.653, 1.448, 21.325], [9.459, 7.443, 21.934], [9.45, 10.014, 22.615], [2.441, 8.33, 20.024], [8.323, 4.046, 12.688], [2.191, 10.162, 16.353], [0.374, 7.952, 13.094], [9.144, 0.852, 14.547], [4.514, 7.364, 15.504], [2.368, 10.186, 18.879], [2.212, 7.504, 18.142], [3.405, 8.703, 11.205], [3.797, 1.495, 17.534], [10.194, 5.85, 14.295], [4.712, 4.888, 14.239], [7.052, 8.57, 16.181], [5.834, 2.404, 16.88], [4.14, 6.198, 17.682]]}, "run_times": ["melt and quench of 2 cells with the learned potential PET-MAD, 64 runs (158 atoms): 2,806 to 4,915 s each on 4 vCPUs (AMD EPYC, Intel Xeon).", "r²SCAN relaxation, 125 runs (158 atoms): 82 to 870 s each on 16 vCPUs (AMD EPYC, Intel Xeon).", "HSE06 single point, 4 runs (158 atoms): 416 to 994 s each on 16 vCPUs (AMD EPYC, Intel Xeon)."]}